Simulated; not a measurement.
{"formula": "PdPtCuSn", "space_group": "I-4m2", "property": "orbital make-up of the electronic states", "method": {"name": "r²SCAN, with Löwdin's projections of the states", "program": "our DFT code", "known_error": "In our tests on 61 crystals, our DFT code and VASP agreed within 0.05 eV on a centre and 1 point on a share nine times in ten, but another choice of orbitals often changes a share by 10 to 60% of itself, and typically moves a centre by 0.1 eV, or by 0.3 for an early metal's d and 0.7 for a metal's p."}, "notes": ["Our DFT code projects the states on free atoms' orbitals, made orthogonal by Löwdin's method, and our own script averages over energy, so counts and shares are approximate.", "A shell's centre is the mean energy of the middle 80% of its filled states, over all its element's atoms, and its marks are the means around their 10% and 90% points. Its count includes its share of the bonds, so a formally empty shell has one too.", "Energies are from the Fermi level, and states are counted down to −12 eV, or −17 for Sn 5s and Sn 5p. A shell may have gaps between its marks, so its centre is a mean and needn't be a level. Weight in a distant band can pull a mark far out, and the centre too.", "Densities of states are of both spins, and are converged to about 5%, except beside narrow peaks and in dips. Those at the Fermi level are averaged over about 0.1 eV, so beside a steep edge they take in its tail.", "The rest of the states lies in shells that aren't named, such as most elements' outer s, or in no orbital, as between the atoms. Most metals' empty p shells aren't projected on, so their neighbours' counts and shares take in part of that weight.", "These states are calculated without spin–orbit coupling, which would split Pt 5d and Sn 5p."], "values": {"filled_shells": {"Pd 4d": {"electrons_per_atom": 9.4, "centre_eV": -3.58, "lower_mark_eV": -5.7, "upper_mark_eV": -1.8}, "Pt 5d": {"electrons_per_atom": 9.1, "centre_eV": -3.77, "lower_mark_eV": -5.8, "upper_mark_eV": -1.8}, "Cu 3d": {"electrons_per_atom": 9.8, "centre_eV": -2.85, "lower_mark_eV": -4.4, "upper_mark_eV": -1.8}, "Sn 5s": {"electrons_per_atom": 1.4, "centre_eV": -8.69, "lower_mark_eV": -10.5, "upper_mark_eV": -2.3}, "Sn 5p": {"electrons_per_atom": 2.8, "centre_eV": -4.7, "lower_mark_eV": -7.1, "upper_mark_eV": -1.0}}, "states_at_the_fermi_level_per_eV_per_atom": 0.32, "mean_states_per_eV_per_atom_in_ranges_from_the_fermi_level": {"−1.5 to 0 eV": 0.35, "−0.3 to 0 eV": 0.28, "0 to 0.3 eV": 0.44, "0 to 1.5 eV": 0.35}, "shares_at_the_fermi_level_percent": {"Sn 5p": 30, "Pt 5d": 20, "Pd 4d": 20, "Cu 3d": 7, "Sn 5s": 5, "the rest": 17}, "states_at_the_fermi_level_per_eV_per_atom_of_its_element": {"Pd 4d": 0.26, "Pt 5d": 0.26, "Cu 3d": 0.096, "Sn 5s": 0.065, "Sn 5p": 0.39}}, "structure": {"cell": {"a": 4.052, "c": 7.508}, "sites": [["Pd", "2a", 0, 0, 0], ["Pt", "2b", 0, 0, 0.5], ["Cu", "2c", 0, 0.5, 0.25], ["Sn", "2d", 0, 0.5, 0.75]], "relaxed_in": "r²SCAN", "starting_structure": "a calculated one from the Alexandria database"}, "ground_state": {"method": "r²SCAN", "program": "our DFT code", "energy_above_hull_meV_per_atom": 38, "magnetic_order": "none"}, "notes_on_the_results": {"notes": ["Within 1.5 eV of the Fermi level the density of states, per eV and atom and averaged over about 0.1 eV, is highest (0.74) at the lower end of that range. Within 1.5 eV of the Fermi level it is lowest (0.23) at +1.40 eV."]}, "run_times": {"this_property": ["Our DFT code, r²SCAN single point with density of states (4 atoms, 10×10×10 k-mesh, 18×18×18 k-mesh for the density of states): 31 s on 4 vCPUs (AMD EPYC)."]}}